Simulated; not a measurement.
{"formula": "Rb2KTlF4", "space_group": "P2/m", "property": "relaxed structure and formation energy", "method": {"name": "r²SCAN", "program": "our DFT code", "known_error": "On oxides and halides in our tests, it missed measured formation enthalpies by 0.07 eV per atom and volumes by 1% on average. Its competing phases and elements may have used any of our builds. Put on one zero, their energies agreed within 0.13 meV per atom in nine of ten, but about one magnetic run in fifty ended in another state."}, "notes": ["A learned potential took the relaxation's first steps, and DFT finished it. No distortion of lower symmetry was looked for, except any that an order of spins or orbitals brings, so the crystal may be unstable against one.", "The values with spin–orbit coupling rest on a further run, with no atom moved. All the others leave it out. In our tests on six compounds, our DFT code and VASP differed by 0.01 eV per atom on average in the coupling's effect on the formation energy.", "The hull is built from a list of measured and predicted phases of these elements, in the same method. Most of those were relaxed by a learned potential and then loosely by DFT, which in a few left the potential's cell as it was.", "Without spin–orbit coupling, which lowers free atoms of Tl, Pb, Bi and Po, the cohesive energy is too high.", "A label such as Rb1 counts that element's sites, in the structure's order.", "The formation energy is relative to bcc Rb, bcc K, hcp Tl and F₂ molecules.", "Our list of phases has no other structure of this formula, so none was compared.", "Without spin–orbit coupling, the gap in r²SCAN of a halide of Tl or Pb is typically about 10% too narrow.", "With spin–orbit coupling a gap in r²SCAN is usually too narrow, so it needn't be nearer the real one than the gap without."], "structure": {"cell": {"a": 6.788, "b": 3.914, "c": 6.791, "beta": 109.27}, "sites": [["Rb", "1a", 0, 0, 0], ["Rb", "1f", 0, 0.5, 0.5], ["K", "1e", 0.5, 0.5, 0], ["Tl", "1g", 0.5, 0, 0.5], ["F", "2m", 0.2606, 0, 0.7592], ["F", "2n", 0.2554, 0.5, 0.2445]], "relaxed_in": "r²SCAN", "before_relaxation": {"source": "a calculated one from the Alexandria database", "space_group": "P2/m", "cell": {"a": 6.906, "b": 3.988, "c": 6.912, "beta": 109.28}, "sites": [["Rb", "1a", 0, 0, 0], ["Rb", "1f", 0, 0.5, 0.5], ["K", "1e", 0.5, 0.5, 0], ["Tl", "1g", 0.5, 0, 0.5], ["F", "2m", 0.2592, 0, 0.7579], ["F", "2n", 0.2549, 0.5, 0.2449]]}}, "values": {"formation_energy_eV_per_atom": -2.621, "energy_above_hull_meV_per_atom": 17, "cohesive_energy_eV_per_atom": 3.61, "band_gap_eV": 4.46, "gap_is_direct": false, "least_direct_gap_eV": 4.6, "density_g_per_cm3": 4.78, "volume_Å3_per_atom": 21.29, "magnetic_order": "none", "formation_energy_with_spin_orbit_eV_per_atom": -2.598, "band_gap_with_spin_orbit_eV": 4.24, "least_direct_gap_with_spin_orbit_eV": 4.3, "dimensions_of_bonding": 3, "is_polar": false, "nearest_neighbours_Å": {"K–F": 2.71, "Tl–F": 2.76, "Rb–F": 2.77}, "neighbours": {"Rb1": "6 F (4 at 2.77 and 2 at 2.78 Å) [RbF₆ octahedron]", "Rb2": "6 F at 2.83 Å [RbF₆ octahedron]", "K": "6 F (2 at 2.71 and 4 at 2.72 Å) [KF₆ octahedron]", "Tl": "6 F (2 at 2.76 and 4 at 2.77 Å) [TlF₆ octahedron]", "F1": "2 K at 2.72 Å, 1 Tl at 2.76 Å and 3 Rb (1 at 2.78 and 2 at 2.83 Å)", "F2": "1 K at 2.71 Å, 3 Rb (2 at 2.77 and 1 at 2.83 Å) and 2 Tl at 2.77 Å"}, "shortest_distances_of_other_pairs_Å": {"Rb–Rb": 3.91, "K–K": 3.91, "Tl–Tl": 3.91, "Rb–K": 3.92, "Rb–Tl": 3.92, "K–Tl": 3.92}, "lowest_mixture_of_other_formulas": [{"formula": "RbF", "space_group": "Fm-3m", "share_of_atoms": 0.5, "formation_energy_eV_per_atom": -2.87, "structure_is_from": "the Materials Project"}, {"formula": "KF", "space_group": "Fm-3m", "share_of_atoms": 0.25, "formation_energy_eV_per_atom": -2.929, "structure_is_from": "the Materials Project"}, {"formula": "TlF", "space_group": "Pbcm", "share_of_atoms": 0.25, "formation_energy_eV_per_atom": -1.882, "structure_is_from": "the Materials Project"}], "energy_above_that_mixture_meV_per_atom": 17}, "notes_on_the_results": {"notes": ["Through its 6 F, Tl shares edges with 2 Tl. That count leaves out Rb and K.", "No moments survive from a start with parallel spins.", "The band gap is indirect, from the zone-boundary point k = (0.5, 0.5, 0) to the zone-boundary point k = (0.5, 0, 0). The least direct gap lies at the zone-boundary point k = (0, 0.5, 0.5). Here k is in the reciprocal axes of the conventional cell."]}, "run_times": {"relaxation_and_ground_state": ["The learned potential PET-MAD, first guess at the structure, which DFT may not use (8 atoms): 12 s on 4 vCPUs (AMD EPYC).", "Our DFT code, r²SCAN single point, 3 runs (8 atoms): from 8 s (32 k-points) to 11 s (240 k-points) on 4 vCPUs (Intel Xeon), summing to 29 s.", "Our DFT code, r²SCAN relaxation (8 atoms, 54 k-points, 4 steps): 10 s on 4 vCPUs (Intel Xeon).", "Our DFT code, r²SCAN single point with band energies, 3 runs (8 atoms, 54 k-points): from 10 s (bands at 10 k-points) to 15 s (bands at 41 k-points) on 4 vCPUs (Intel Xeon), summing to 39 s.", "Our DFT code, r²SCAN+SOC single point with band energies (8 atoms, 32 k-points, bands at 11 k-points): 18 s on 4 vCPUs (Intel Xeon).", "Our DFT code, r²SCAN+SOC single point with band energies (8 atoms, 32 k-points, with a search for the band edges over many further k-points): 14 s on 16 vCPUs (Intel Xeon).", "Together these used 11 vCPU-minutes."]}}